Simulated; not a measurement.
{"formula": "WTe2", "space_group": "Pnma", "property": "the optical frequencies, with the atoms that move in each", "method": {"name": "lattice dynamics at Γ, starting from the crystal as relaxed in PBE0", "program": "our DFT code", "as_run": ["Our DFT code calculated the vibrations at Γ by perturbation theory in PBE0, for the relaxed crystal. The force constants come from a coarser k-mesh than usual, on which soft polar vibrations come out too soft."], "in_general": "The harmonic frequencies at the zone centre of the primitive cell are calculated in the ground state's own method and magnetic order, for a metal or an insulator. They leave out the longitudinal shift, anharmonicity and the rest of the zone, so they can't show that a crystal is stable. Against 15 or more crystals' measurements, r²SCAN's and HSE06's highest frequency was typically 2 or 3% off, more if soft. Our DFT code gives the force constants, or VASP the forces on displaced atoms, from which our own scripts take them. The scripts impose the crystal's symmetry and the acoustic sum rule, and find the modes."}, "caution": "Some of these results are doubtful; see the notes after them.", "structure": {"cell": {"a": 6.283, "b": 3.475, "c": 15.748}, "sites": [["W", "4c", 0.1787, 0.25, 0.006], ["Te", "4c", 0.0722, 0.25, 0.4076], ["Te", "4c", 0.4185, 0.25, 0.6308]], "relaxed_in": "PBE0", "starting_structure": "a calculated one from the Materials Project"}, "values": {"lowest_optical_vibration_at_Γ_in_cm⁻¹": null, "highest_vibration_at_Γ_without_the_longitudinal_shift_in_cm⁻¹": null}, "notes_on_the_results": {"notes": ["Our DFT code calculated the vibrations at Γ by perturbation theory in PBE0, for the relaxed crystal. The force constants come from a coarser k-mesh than usual, on which soft polar vibrations come out too soft.", "This tool's values are printed only as calculated, and are too unsure to count as results. It has a soft vibration that may be polar, which may need a finer k-mesh than is used for a cell of this size.", "Optical vibrations at Γ in cm⁻¹, each with the element that has the largest share of its kinetic energy: 3 (58% Te), 8 (58% Te), 10 (58% Te), 81 (53% W), 81 (53% W), 87 (84% Te), 88 (84% Te), 113 (100% Te), 113 (100% Te), 118 (93% Te), 118 (93% Te), 125 (84% Te), 126 (83% Te), 134 (95% Te), 135 (95% Te), 139 (83% Te), 139 (83% Te), 141 (95% Te), 141 (95% Te), 155 (53% Te), 155 (53% Te), 164 (51% W), 164 (51% W), 171 (87% Te), 171 (87% Te), 184 (57% Te), 185 (57% Te), 226 (77% W), 226 (78% W), 230 (73% W), 230 (72% W), 252 (52% W), 252 (52% W).", "The lowest frequency is too near zero to tell whether the crystal would distort, since for such a vibration a real one under 20 cm⁻¹ can't be told from an imaginary one.", "Each element's frequency in cm⁻¹, if one of its atoms moved in every primitive cell, all in step, with the other atoms held, as a root mean square over sites and directions: W 167 and Te 138. That leaves out the forces between an atom and its own copies, the nearest 3.5 Å away, so an atom that moved alone could be far faster. The root mean square of all the frequencies at Γ, with the three acoustic ones as zero, is 148 cm⁻¹."]}, "run_times": {"this_calculation": ["Our DFT code, PBE0 DFPT Γ-point phonons with their ground state (12 atoms, 18 k-points): 24 min on 32 vCPUs (Intel Xeon)."]}}